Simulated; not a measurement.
{"formula": "C6H3ClN2O5", "space_group": "P2_1", "property": "relaxed structure and formation energy", "method": {"name": "r²SCAN+rVV10", "program": "dft", "known_error": "On molecular and organic crystals with hydrogen in our tests, none with a Hubbard U, it put 14 formation energies 0.1 eV per atom below their measured enthalpies, and made volumes 5% too small, on average. Its competing phases and elements may have used any of our builds. Put on one zero, their energies agreed within 0.13 meV per atom in nine of ten, but about one magnetic run in fifty ended in another state."}, "notes": ["The hull is built from a list of measured and predicted phases of these elements, in the same method. Most of those were relaxed by a learned potential and then loosely by DFT, which in a few left the potential's cell as it was.", "The cohesive energy is relative to free atoms, and not to free molecules.", "An organic compound can lie far above the hull and still keep, since its bonds change only over high barriers.", "The groups are judged by their atoms' distances, and leave out bonds to metals.", "A label such as C1 counts that element's sites, in the structure's order.", "The formation energy is relative to graphite, H₂ molecules, O₂ molecules, N₂ molecules and Cl₂ molecules.", "Our list of phases has no other structure of this formula, so none was compared."], "caution": "Some of these results are doubtful; see the notes after them.", "values": {"formation_energy_eV_per_atom": -0.213, "energy_above_hull_meV_per_atom": 594, "cohesive_energy_eV_per_atom": 4.83, "band_gap_eV": 1.81, "gap_is_direct": false, "least_direct_gap_eV": 1.9, "density_g_per_cm3": 1.91, "volume_Å3_per_atom": 11.19, "magnetic_order": "none", "covalent_groups_of_non_metals_per_formula_unit": {"C6H3ClN2O5": 1}, "dimensions_of_bonding": 0, "is_polar": true, "nearest_neighbours_Å": {"H–O": 1.0, "C–H": 1.08, "O–N": 1.22, "C–O": 1.31, "C–C": 1.38, "C–Cl": 1.72}, "neighbours": {"C1 and C4": "2 C at 1.38 to 1.42 Å and 1 N at 1.43 to 1.45 Å", "C2": "1 O at 1.31 Å and 2 C at 1.41 and 1.42 Å", "C3 and C6": "1 H at 1.08 Å and 2 C at 1.38 to 1.39 Å (C–C–C 119 to 120°)", "C5": "2 C at 1.38 and 1.39 Å (121° apart) and 1 Cl at 1.72 Å", "H1": "1 O at 1.00 Å, facing 1 O at 1.63 Å (O–H···O 146°)", "H2 and H3": "1 C at 1.08 Å", "O1": "1 H at 1.00 Å and 1 C at 1.31 Å", "O2, O3, O4 and O5": "1 N at 1.22 to 1.25 Å", "N1 and N2": "2 O at 1.22 to 1.25 Å (122 to 124° apart) and 1 C at 1.43 to 1.45 Å", "Cl": "1 C at 1.72 Å"}, "lowest_mixture_of_other_formulas": [{"formula": "CO2", "space_group": "Pa-3", "share_of_atoms": 0.441, "formation_energy_eV_per_atom": -1.384, "structure_is_from": "the Materials Project"}, {"formula": "NH4Cl", "space_group": "P-43m", "share_of_atoms": 0.265, "formation_energy_eV_per_atom": -0.706, "structure_is_from": "the Materials Project"}, {"formula": "C", "share_of_atoms": 0.201}, {"formula": "N2", "space_group": "P4_2/mnm", "share_of_atoms": 0.073, "formation_energy_eV_per_atom": -0.047, "structure_is_from": "the Materials Project"}, {"formula": "C2Cl6", "space_group": "Pnma", "share_of_atoms": 0.02, "formation_energy_eV_per_atom": -0.301, "structure_is_from": "the Materials Project"}], "energy_above_that_mixture_meV_per_atom": 594}, "measured": ["Measured at an unlisted temperature: a = 7.470 Å, b = 5.897 Å, c = 9.952 Å and β = 109.94° (Ng, Acta Crystallographica E, 2010; COD 2228387). The relaxed volume is 7.7% smaller. In the measured cell, the relaxed fractional coordinates put every atom but H within 0.16 Å of its measured place, and every H within 0.31 Å. A measured place of H is often rough, above all where it was found with X-rays, which hardly see H and put it too near the atom that it is bonded to.", "Measured: volume 12.12 Å³/atom (293 K, diffraction)."], "structure": {"cell": {"a": 7.207, "b": 5.906, "c": 9.645, "beta": 112.04}, "sites": [["C", "2a", 0.0624, 0, 0.2916], ["C", "2a", 0.0949, 0.158, 0.1922], ["C", "2a", 0.1811, 0.8088, 0.3425], ["C", "2a", 0.2486, 0.1008, 0.1413], ["C", "2a", 0.335, 0.768, 0.2938], ["C", "2a", 0.3659, 0.9096, 0.1897], ["H", "2a", 0.1237, 0.8324, 0.8161], ["H", "2a", 0.1525, 0.695, 0.42], ["H", "2a", 0.4796, 0.8712, 0.1452], ["O", "2a", 0.0144, 0.8408, 0.8554], ["O", "2a", 0.1215, 0.4, 0.5682], ["O", "2a", 0.2136, 0.6977, 0.7075], ["O", "2a", 0.2396, 0.4371, 0.0172], ["O", "2a", 0.3479, 0.1371, 0.9426], ["N", "2a", 0.0992, 0.5329, 0.6579], ["N", "2a", 0.2808, 0.2354, 0.0264], ["Cl", "2a", 0.4897, 0.5388, 0.3622]], "relaxed_in": "r²SCAN+rVV10", "before_relaxation": {"source": "a measured one from the Crystallography Open Database", "space_group": "P2_1", "cell": {"a": 7.47, "b": 5.897, "c": 9.952, "beta": 109.94}, "sites": [["C", "2a", 0.0733, 0, 0.2875], ["C", "2a", 0.0974, 0.1477, 0.1866], ["C", "2a", 0.1891, 0.8161, 0.3411], ["C", "2a", 0.25, 0.0951, 0.139], ["C", "2a", 0.3379, 0.7756, 0.2937], ["C", "2a", 0.3679, 0.9114, 0.1918], ["H", "2a", 0.101, 0.8249, 0.836], ["H", "2a", 0.1666, 0.7212, 0.4083], ["H", "2a", 0.4672, 0.8802, 0.1582], ["O", "2a", 0.0108, 0.8274, 0.8682], ["O", "2a", 0.1056, 0.404, 0.5708], ["O", "2a", 0.1986, 0.6933, 0.7102], ["O", "2a", 0.2527, 0.4316, 0.0218], ["O", "2a", 0.3354, 0.1252, 0.9395], ["N", "2a", 0.0885, 0.537, 0.6612], ["N", "2a", 0.2807, 0.2282, 0.0258], ["Cl", "2a", 0.4887, 0.5509, 0.3638]]}}, "notes_on_the_results": {"notes": ["DFT reaches this structure both by itself and after a learned potential has taken the relaxation's first steps. No distortion of lower symmetry was looked for, except any that an order of spins or orbitals brings, so the crystal may be unstable against one.", "Its volume ends 8% smaller than in the measured structure from which it began. The calculation leaves out thermal and zero-point expansion.", "The strongest bonds, judged by their lengths, form separate C₆H₃O₅N₂Cl groups, and the shortest contact between those is H–O at 2.23 Å. Between atoms other than H it is C–O at 2.82 Å.", "The relaxed crystal is itself among the listed phases, and the Materials Project or the COD lists a sample in its space group.", "No moments survive from a start with parallel spins.", "The band gap is indirect, from the zone-boundary point k = (0.5, 0, −0.5) to a point near k = (0, 0.36, 0). The least direct gap lies at Γ. Here k is in the reciprocal axes of the conventional cell.", "In our tests on crystals of molecules, so narrow a gap in r²SCAN+rVV10 was typically 25 to 40% narrower than HSE06's, which may itself be too narrow."]}, "run_times": {"relaxation_and_ground_state": ["The learned potential PET-MAD, first guess at the structure, which DFT may not use (34 atoms): 29 s on 4 vCPUs (AMD EPYC).", "r²SCAN+rVV10 single point, 2 runs (34 atoms, 24 k-points, spin-polarised): 11 to 13 s each on 16 vCPUs (AMD EPYC).", "r²SCAN+rVV10 relaxation, 5 runs (34 atoms): from 10 s (24 k-points, 2 steps) to 29 s (24 k-points, 12 steps) on 16 vCPUs (AMD EPYC), summing to 90 s.", "r²SCAN+rVV10 single point with band energies, 2 runs (34 atoms, 24 k-points): 17 s (bands at 37 k-points) and 22 s (bands at 72 k-points) on 16 vCPUs (AMD EPYC).", "Together these used 43 vCPU-minutes."]}}